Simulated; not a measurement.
{"formula": "Sr2CuRuO6", "space_group": "I4/m", "property": "magnetic ground state among collinear orders", "method": {"name": "r²SCAN", "program": "dft", "known_error": "On oxides and halides that come out as metals without a U in our tests, it told rightly whether a magnet has a net moment or is an antiferromagnet in 25 of 44, and gave moments to 32 of 38 that have no magnetic order. Its competing phases and elements may have used any of our builds. Put on one zero, their energies agreed within 0.13 meV per atom in nine of ten, but about one magnetic run in fifty ended in another state."}, "notes": ["The moments are spins alone, and a site's is that within a sphere whose radius is about 0.4 of its atom's shortest bond. That holds only a third to three quarters of a 4d or 5d ion's spin.", "A label such as O1 counts that element's sites, in the structure's order.", "r²SCAN binds monovalent Cu in oxides too weakly against divalent Cu and the metal, by about 0.1 eV for each Cu atom in our test against measurement. So it makes Cu₂O unstable against CuO and Cu, though the real one is stable.", "Without a U, r²SCAN can turn an insulating oxide or halide with moments into a metal.", "r²SCAN can give a metal moments that are too large, or that the real one lacks, and can choose the wrong order."], "caution": "Some of these results are doubtful; see the notes after them.", "values": {"magnetic_order": "antiferromagnetic", "kind_of_order_is_decided_in_this_method": true, "net_moment_μB_per_formula_unit": 0.0, "site_moments_μB": {"Ru": [1.33, -1.33], "O1": [0.15, -0.15], "O2": [0.07, -0.07]}, "list_of_orders": [{"order": "the ground state's order (spins opposed in all of the Ru–Ru pairs at 5.24 Å and half at 5.75 Å)", "energy_meV_per_magnetic_atom": -37}, {"order": "spins opposed in none of the Ru–Ru pairs at 5.24 Å and all at 5.75 Å", "energy_meV_per_magnetic_atom": -8.9}, {"order": "parallel spins", "energy_meV_per_magnetic_atom": 0}, {"order": "spins opposed in half of the Ru–Ru pairs at 5.24 Å and half at 5.75 Å", "energy_meV_per_magnetic_atom": 9.3}]}, "structure": {"cell": {"a": 5.236, "c": 8.798}, "sites": [["Sr", "4d", 0, 0.5, 0.25], ["Cu", "2a", 0, 0, 0], ["Ru", "2b", 0, 0, 0.5], ["O", "4e", 0, 0, 0.2787], ["O", "8h", 0.1843, 0.3063, 0]], "relaxed_in": "r²SCAN", "starting_structure": "a calculated one from the Alexandria database"}, "ground_state": {"method": "r²SCAN", "program": "dft", "energy_above_hull_meV_per_atom": 38}, "notes_on_the_results": {"notes": ["By their coarse meshes of k-points, the list's energies can be several meV off.", "Spins are opposed in all of the Ru–Ru pairs at 5.24 Å and in half at 5.75 Å. The spins form alternating (110) layers, 3.7 Å apart.", "This is the lowest state found from 12 collinear starts. The list's distances and energies, per Ru, are from rougher runs with fewer k-points, on the structure relaxed from parallel spins. With the two compared states relaxed and with the full k-points, this state lies 38 meV per Ru below parallel spins. The list leaves out the state without moments, which lies at +542.", "The ground state leaves out spin–orbit coupling, which is strong on Ru, and can change or remove the moments, and with them the order and any gap."]}}